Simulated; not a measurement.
{"formula": "LaYS2F2", "space_group": "P4mm", "property": "electric field gradients and quadrupole couplings", "method": {"name": "r²SCAN", "program": "dft", "known_error": "In our tests on 74 crystals, 83 quadrupole couplings of various elements lay typically 10% from the measured ones, and within 25% four times in five, though small ones can be far off."}, "notes": ["The gradients are for atoms at rest. Vzz is the tensor's principal value of largest size. A coupling is the size of eQVzz/h, for the isotope's tabulated quadrupole moment Q (Stone, IAEA, INDC(NDS)-0833, 2021). A site's number counts its element's sites in the structure's order.", "The remaining notes are on the crystal's structure and ground state.", "The gap in r²SCAN is typically 20 to 30% too narrow, by our tests."], "values": {"sites": {"La": {"Vzz_1e21_V_per_m2": 0.66, "asymmetry": 0.0, "Vzz_axis": "along c", "isotope": "139La", "quadrupole_coupling_size_MHz": 3.3, "highest_NQR_line_MHz": 0.708}, "Y": {"Vzz_1e21_V_per_m2": 1.84, "asymmetry": 0.0}, "S1": {"Vzz_1e21_V_per_m2": -4.5, "asymmetry": 0.0, "isotope": "33S", "quadrupole_coupling_size_MHz": 7.54, "highest_NQR_line_MHz": 3.77}, "S2": {"Vzz_1e21_V_per_m2": -0.67, "asymmetry": 0.0, "isotope": "33S", "quadrupole_coupling_size_MHz": 1.13, "highest_NQR_line_MHz": 0.564}, "F": {"Vzz_1e21_V_per_m2": -2.25, "asymmetry": 0.01}}}, "structure": {"cell": {"a": 3.919, "c": 6.918}, "sites": [["La", "1a", 0, 0, 0], ["Y", "1b", 0.5, 0.5, 0.4581], ["S", "1a", 0, 0, 0.5713], ["S", "1b", 0.5, 0.5, 0.8659], ["F", "2c", 0.5, 0, 0.2359]], "relaxed_in": "r²SCAN", "starting_structure": "a calculated one from the Open Quantum Materials Database"}, "ground_state": {"method": "r²SCAN", "program": "dft", "energy_above_hull_meV_per_atom": 32, "magnetic_order": "none"}, "run_times": {"this_property": ["r²SCAN single point with electric field gradients (6 atoms, 384 k-points): 9 s on 4 vCPUs (AMD EPYC)."]}}